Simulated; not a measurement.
{"material": "amorphous SiO₂/largely crystalline HfO₂ with an oxide layer of 50% Ce and 50% Cs, at 3.6×10¹⁴ cations/cm²", "family": "thinner and thicker dipole layers between amorphous silica and largely crystalline hafnia", "design": {"dopant": "Ce", "codopant": "Cs", "share": 50, "cations": 4}, "added_cations_1e14_per_cm2": {"Ce": 1.81, "Cs": 1.81}, "method": "Learned potentials made this structure. NEP89 quenched the two films, and PET-MAD relaxed them, and then, with every mass set to 25 u, melted the middle of the stack at 5000 K, held it at 3200 K for 4.5 ps, cooled it to 1400 K in 9 ps and then to 100 K, and relaxed it. r²SCAN at 500 eV (PAW, Γ point, dipole correction) then relaxed it for up to 12 steps, towards 0.12 eV/Å. Atoms tagged 0 stayed where the potentials put them, and those tagged 2 moved as one body. The undoped stacks' and crystalline oxides' values were calculated beforehand in the DFT code, with the same PAW files. A threshold shift is the vacuum step of a blank, which is the same stack with a layer of HfO₂, less this stack's. The blank's layer has as many cations as this one. What HSE06 adds to the blank is taken from a blank with eight. No cell was tested for whether bonds still join the silica to the hafnia.", "check_against_measurements": "At this dose the method failed its check. With La, Al and Y, mean shifts from the blank were 0.165 V off, where predicting no shift gives 0.166, though the three came out in the measured order. From the stack with no layer, which wasn't the check's zero, they were 0.05 V off. The measured values were interpolated or scaled from other doses, and the other elements and quantities are unchecked at this one. No measured shift was compared for Ce. No measured shift was compared for Cs.", "limits": "There is no silicon channel, gate metal or fixed charge, and the layer was put at the interface by hand. The potentials have no explicit long-range electrostatics. PET-MAD's energies favour large dipoles more than r²SCAN's do, so it probably exaggerates differences between layers. The slab's free faces can set its gap. The melt's height is fixed by an assumed volume for each oxide, which the added thickness mostly repeats.", "note": "This is one small glass. Its step scatters from glass to glass by 0.6 to 1.2 V, depending on the layer, so only the mean of many is a prediction. A state's shares are as the DFT code divides it among the atoms, and another division would give other shares.", "zero_of_the_shifts": "The blank only adds HfO₂ to HfO₂, which should shift nothing, yet its vacuum step lies 0.21 ± 0.05 V from that of the stack with no layer, for an unknown cause. So the zero of these shifts is unsure by about that much, and those from the blank were mostly more negative than the measured ones.", "threshold_shift_of_all_cells_V": {"mean": -0.886, "standard_error": 0.075, "cells": 119, "mean_from_the_stack_with_no_layer": -0.658}, "r2SCAN": {"vacuum_step_hafnia_less_silica_eV": -1.894, "slab_gap_eV": 1.797, "highest_filled_state_shares": {"Si": 0.03, "O": 0.9, "Hf": 0.0, "Ce": 0.05, "Cs": 0.02}, "lowest_empty_state_shares": {"Si": 0.0, "O": 0.05, "Hf": 0.01, "Ce": 0.95, "Cs": 0.0}, "threshold_shift_V": 0.151, "largest_force_left_eV_per_angstrom": 0.047, "dopants": {"Ce": {"effective_coordination_number": 5.24, "oxygen_bond_angstrom": 2.232, "share_of_its_oxygens_on_Si": 0.45, "share_of_its_oxygens_on_Hf": 0.55}, "Cs": {"effective_coordination_number": 7.0, "oxygen_bond_angstrom": 3.217, "share_of_its_oxygens_on_Si": 0.73, "share_of_its_oxygens_on_Hf": 0.47}}, "Si_O_Si_bridges": 43, "oxygens_on_one_Si": 10, "O_O_bonds": 0}, "structure_from_the_learned_potentials": {"cell_angstrom": [10.5, 10.5, 29.0], "elements": "Si O O O O O O Si O Si O O Si O Si Si O O O O O O O Si O Si Si Si O Si O O Si O Si O O O Si Si O O O O O O Si Si O O O O O O Si Si O O O O O Si Si O O O O Si O Si O Si O Hf Hf O Hf Hf Hf O O Hf Hf O O Hf Hf O Hf O O O O O O O Hf O Hf Hf O O O Hf O O O O O O Hf O O Hf O O O Hf O O O Hf O O O Hf O Hf O O O O O O O Hf Hf O Hf Hf O O O O O Ce Ce O Cs O O Cs O", "tags": "000101010101000101100110101010011100000101101001111000110010110010111110122221212221221211212122211112212211221111111222222112211121212112212111111111111", "positions_angstrom": [[4.192, 7.309, 6.619], [10.113, 2.678, 7.295], [5.676, 0.878, 5.497], [4.202, 4.539, 12.489], [7.445, 2.252, 7.003], [4.115, 7.146, 12.411], [2.158, 2.069, 6.774], [5.106, 8.444, 12.202], [2.629, 6.923, 6.392], [2.682, 1.913, 15.301], [1.363, 6.406, 8.72], [2.318, 5.592, 11.09], [7.486, 5.762, 8.953], [6.693, 7.176, 8.84], [5.198, 10.013, 6.316], [8.131, 0.34, 10.102], [8.448, 8.192, 6.753], [7.755, 5.326, 10.482], [0.032, 7.938, 13.179], [10.499, 6.681, 6.352], [5.989, 3.708, 5.629], [2.982, 2.643, 11.181], [1.491, 8.008, 10.987], [3.377, 1.341, 7.569], [1.013, 10.272, 12.317], [1.363, 6.176, 7.092], [10.458, 0.905, 11.922], [5.959, 2.256, 6.379], [6.426, 7.025, 17.656], [1.162, 3.162, 7.455], [6.44, 9.789, 7.337], [10.297, 5.899, 10.876], [1.192, 6.512, 10.346], [9.128, 0.113, 11.374], [8.837, 1.728, 7.6], [5.156, 6.067, 6.26], [8.263, 9.516, 9.156], [6.666, 4.734, 7.999], [5.213, 7.354, 9.457], [1.261, 8.681, 12.477], [4.788, 8.552, 5.713], [5.174, 2.142, 12.464], [4.751, 5.955, 10.184], [4.737, 2.256, 7.479], [6.662, 0.62, 10.763], [1.644, 3.34, 9.011], [6.424, 5.077, 6.405], [5.918, 0.728, 12.228], [8.879, 9.875, 14.903], [2.884, 2.646, 13.826], [1.344, 2.519, 16.026], [8.926, 6.031, 8.27], [8.643, 1.626, 9.207], [3.774, 10.405, 6.985], [3.79, 2.954, 12.521], [8.78, 6.217, 11.43], [4.245, 7.67, 8.217], [7.83, 5.786, 5.905], [5.281, 8.491, 10.577], [1.404, 4.589, 6.769], [2.473, 8.654, 13.553], [2.529, 9.18, 15.098], [8.938, 6.659, 6.759], [8.978, 0.225, 6.987], [9.962, 1.789, 13.183], [2.813, 1.052, 9.067], [8.49, 7.807, 11.232], [2.025, 2.135, 10.016], [0.632, 1.686, 10.687], [3.855, 5.811, 11.531], [6.343, 8.107, 13.166], [8.029, 9.513, 7.545], [4.809, 10.047, 12.447], [9.647, 1.48, 23.076], [4.399, 9.314, 21.975], [0.9, 7.875, 23.5], [6.148, 1.478, 23.077], [0.766, 3.106, 17.863], [9.647, 6.73, 23.075], [6.199, 1.779, 17.779], [2.649, 8.197, 21.683], [7.897, 9.316, 21.978], [2.648, 6.726, 23.072], [4.498, 4.258, 19.802], [0.895, 5.434, 23.442], [0.898, 4.063, 21.974], [9.5, 5.554, 19.351], [7.893, 5.436, 23.449], [2.656, 0.327, 19.456], [0.849, 9.562, 19.807], [7.899, 2.629, 23.502], [7.914, 9.566, 19.885], [6.148, 2.949, 21.687], [9.527, 9.625, 17.853], [7.899, 7.878, 23.503], [4.397, 7.875, 23.501], [7.896, 4.066, 21.976], [2.684, 4.051, 17.93], [7.953, 8.281, 18.316], [6.159, 0.455, 19.332], [7.921, 1.562, 19.528], [2.648, 2.946, 21.682], [4.396, 2.626, 23.501], [0.824, 8.519, 17.805], [7.893, 0.187, 23.451], [9.636, 0.227, 21.491], [7.904, 4.275, 19.719], [4.421, 9.584, 19.834], [0.9, 2.625, 23.5], [2.643, 0.222, 21.49], [2.77, 5.476, 19.368], [8.559, 6.005, 13.008], [4.447, 6.716, 19.353], [4.586, 3.039, 17.94], [3.955, 2.337, 16.194], [1.214, 8.61, 15.88], [6.322, 9.574, 17.883], [0.898, 9.313, 21.974], [9.647, 8.201, 21.687], [6.143, 0.226, 21.491], [0.895, 0.184, 23.444], [4.398, 4.064, 21.974], [2.644, 5.472, 21.489], [7.862, 6.828, 19.737], [8.014, 2.612, 15.822], [6.148, 6.727, 23.076], [6.142, 5.475, 21.489], [6.193, 5.661, 19.276], [2.068, 7.016, 18.335], [2.585, 9.726, 17.841], [4.398, 0.184, 23.446], [0.842, 4.572, 19.758], [6.149, 8.2, 21.687], [4.233, 1.572, 19.288], [9.636, 5.476, 21.49], [7.913, 2.893, 17.842], [9.665, 0.484, 19.33], [9.648, 2.951, 21.687], [2.648, 1.477, 23.074], [8.553, 1.24, 14.526], [4.398, 5.433, 23.445], [9.674, 1.806, 17.772], [9.768, 7.124, 18.086], [2.572, 0.314, 15.089], [6.177, 4.32, 17.716], [8.463, 8.49, 13.24], [4.444, 8.31, 17.794], [9.632, 4.342, 17.716], [6.247, 5.266, 14.725], [3.873, 8.524, 15.753], [1.128, 1.667, 19.273], [0.572, 5.095, 14.233], [7.085, 0.683, 13.342]]}, "structure_after_r2SCAN": {"cell_angstrom": [10.5, 10.5, 29.0], "elements": "Si O O O O O O Si O Si O O Si O Si Si O O O O O O O Si O Si Si Si O Si O O Si O Si O O O Si Si O O O O O O Si Si O O O O O O Si Si O O O O O Si Si O O O O Si O Si O Si O Hf Hf O Hf Hf Hf O O Hf Hf O O Hf Hf O Hf O O O O O O O Hf O Hf Hf O O O Hf O O O O O O Hf O O Hf O O O Hf O O O Hf O O O Hf O Hf O O O O O O O Hf Hf O Hf Hf O O O O O Ce Ce O Cs O O Cs O", "tags": "000101010101000101100110101010011100000101101001111000110010110010111110122221212221221211212122211112212211221111111222222112211121212112212111111111111", "positions_angstrom": [[4.192, 7.309, 6.619], [10.113, 2.678, 7.295], [5.676, 0.878, 5.497], [4.367, 4.473, 12.426], [7.445, 2.252, 7.003], [4.29, 7.033, 12.439], [2.158, 2.069, 6.774], [5.231, 8.374, 12.223], [2.629, 6.923, 6.392], [3.092, 1.808, 15.211], [1.363, 6.406, 8.72], [2.417, 5.528, 11.099], [7.486, 5.762, 8.953], [6.693, 7.176, 8.84], [5.198, 10.013, 6.316], [8.183, 0.328, 10.1], [8.448, 8.192, 6.753], [7.792, 5.289, 10.465], [0.262, 7.739, 13.244], [10.499, 6.681, 6.352], [5.989, 3.708, 5.629], [3.112, 2.641, 11.114], [1.563, 7.911, 10.966], [3.377, 1.341, 7.569], [1.034, 10.124, 12.306], [1.363, 6.176, 7.092], [10.554, 0.815, 11.915], [5.959, 2.256, 6.379], [6.903, 6.925, 17.486], [1.162, 3.162, 7.455], [6.44, 9.789, 7.337], [10.401, 5.717, 10.853], [1.266, 6.418, 10.343], [9.208, 0.099, 11.342], [8.837, 1.728, 7.6], [5.156, 6.067, 6.26], [8.263, 9.516, 9.156], [6.666, 4.734, 7.999], [5.213, 7.354, 9.457], [1.396, 8.556, 12.469], [4.788, 8.552, 5.713], [5.333, 2.086, 12.408], [4.798, 5.926, 10.139], [4.737, 2.256, 7.479], [6.732, 0.535, 10.791], [1.644, 3.34, 9.011], [6.424, 5.077, 6.405], [6.054, 0.652, 12.27], [9.031, 9.728, 14.89], [3.092, 2.566, 13.749], [1.782, 2.363, 15.994], [8.926, 6.031, 8.27], [8.643, 1.626, 9.207], [3.774, 10.405, 6.985], [3.962, 2.899, 12.433], [8.895, 6.115, 11.373], [4.245, 7.67, 8.217], [7.83, 5.786, 5.905], [5.264, 8.478, 10.589], [1.404, 4.589, 6.769], [2.712, 8.637, 13.409], [2.909, 9.088, 14.961], [8.938, 6.659, 6.759], [8.978, 0.225, 6.987], [10.119, 1.675, 13.213], [2.813, 1.052, 9.067], [8.726, 7.718, 11.178], [2.076, 2.149, 10.011], [0.734, 1.673, 10.747], [3.962, 5.752, 11.512], [6.539, 8.019, 13.077], [8.029, 9.513, 7.545], [4.968, 9.971, 12.545], [10.143, 1.36, 22.925], [4.896, 9.193, 21.824], [1.397, 7.754, 23.348], [6.644, 1.358, 22.926], [1.231, 3.004, 17.786], [10.143, 6.609, 22.924], [6.673, 1.674, 17.665], [3.145, 8.076, 21.532], [8.393, 9.196, 21.827], [3.145, 6.606, 22.921], [4.99, 4.143, 19.659], [1.391, 5.313, 23.291], [1.394, 3.942, 21.822], [9.98, 5.455, 19.204], [8.389, 5.316, 23.298], [3.144, 0.181, 19.308], [1.351, 9.421, 19.662], [8.396, 2.508, 23.351], [8.393, 9.44, 19.735], [6.645, 2.828, 21.536], [10.015, 9.525, 17.725], [8.396, 7.757, 23.352], [4.894, 7.754, 23.35], [8.393, 3.946, 21.825], [3.166, 3.934, 17.8], [8.437, 8.176, 18.156], [6.628, 0.331, 19.188], [8.387, 1.435, 19.419], [3.145, 2.826, 21.53], [4.892, 2.505, 23.35], [1.299, 8.394, 17.689], [8.39, 0.067, 23.3], [10.132, 0.107, 21.34], [8.386, 4.171, 19.583], [4.917, 9.458, 19.68], [1.397, 2.504, 23.349], [3.14, 0.102, 21.339], [3.252, 5.359, 19.219], [8.677, 5.891, 12.949], [4.915, 6.603, 19.146], [5.054, 2.922, 17.787], [4.421, 2.249, 16.02], [1.61, 8.545, 15.771], [6.8, 9.473, 17.721], [1.395, 9.192, 21.823], [10.143, 8.081, 21.536], [6.64, 0.106, 21.34], [1.391, 0.064, 23.293], [4.894, 3.944, 21.823], [3.141, 5.352, 21.338], [8.33, 6.718, 19.576], [8.4, 2.578, 15.76], [6.645, 6.606, 22.924], [6.638, 5.355, 21.338], [6.66, 5.562, 19.118], [2.51, 6.865, 18.184], [3.092, 9.577, 17.692], [4.895, 0.063, 23.295], [1.323, 4.441, 19.621], [6.646, 8.079, 21.536], [4.688, 1.448, 19.121], [10.132, 5.356, 21.339], [8.375, 2.81, 17.772], [10.141, 0.373, 19.192], [10.144, 2.83, 21.536], [3.145, 1.357, 22.923], [8.732, 1.102, 14.53], [4.894, 5.312, 23.294], [10.125, 1.725, 17.679], [10.237, 7.021, 17.955], [3.02, 0.214, 14.996], [6.631, 4.22, 17.578], [8.672, 8.331, 13.22], [4.942, 8.207, 17.583], [10.107, 4.252, 17.588], [6.442, 5.086, 14.572], [4.258, 8.369, 15.55], [1.61, 1.52, 19.14], [0.658, 4.709, 13.972], [7.226, 0.66, 13.374]]}, "run_times": ["melt and quench of 2 cells with the learned potential PET-MAD, 64 runs (153 atoms): 3,071 to 5,132 s each on 4 vCPUs (AMD EPYC, Intel Xeon).", "r²SCAN relaxation, 125 runs (153 atoms): 310 to 4,930 s each on 16 vCPUs (AMD EPYC, Intel Xeon).", "HSE06 single point, 4 runs (153 atoms): 398 to 984 s each on 16 vCPUs (AMD EPYC, Intel Xeon).", "r²SCAN relaxation, with no result as it passed its time limit: 21,604 s on 16 vCPUs (AMD EPYC)."]}